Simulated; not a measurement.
{"formula": "Rb3Mo2Cl9", "space_group": "P6_3/mmc", "property": "effective masses", "method": {"name": "r²SCAN+U+rVV10 without spin–orbit coupling or phonons, as the bare bands' conductivity masses, averaged over each edge's carriers at 300 K", "program": "The DFT code and BoltzTraP2 26.3.1"}, "notes": ["A carrier's mass is the harmonic mean over directions.", "The distance to the next band is the least at one k-point, among the states within 0.1 eV of the edge.", "The masses are averaged over magnetic domains.", "Spin–orbit coupling splits a degenerate valence top, and can make the holes' density-of-states mass lighter.", "The moments are held in their order, which a real crystal may have lost at 300 K. Another order, even of nearly the same energy, can halve or double a heavy mass.", "Values are capped at 50 mₑ. A heavier mass is only rough, and the interpolation's noise can make it far too light.", "These masses can depend strongly on the U, and with the same U two codes differed by a quarter in one of our tests. Real carriers in such a crystal may hop as small polarons, which are left out.", "The remaining notes are on the crystal's structure and ground state.", "r²SCAN+U+rVV10 can choose the wrong magnetic order, or give one to a crystal that really has none."], "caution": "Some of these results are doubtful; see the notes after them.", "structure": {"cell": {"a": 7.033, "c": 17.808}, "sites": [["Rb", "2b", 0, 0, 0.25], ["Rb", "4f", "1/3", "2/3", 0.0692], ["Mo", "4f", "1/3", "2/3", 0.6617], ["Cl", "6h", 0.5024, 1.0048, 0.25], ["Cl", "12k", 0.1689, 0.3378, 0.5875]], "relaxed_in": "r²SCAN+U+rVV10 (U = 2.7 eV on Mo)", "starting_structure": "a measured one from the Crystallography Open Database"}, "values": {"electron_mass_mₑ": 3.2, "electron_masses_by_direction_mₑ": {"in the ab plane": 2.2, "along c": 30}, "electron_density_of_states_mass_mₑ": 4.3, "effective_density_of_conduction_states_at_300_K_per_cm3": 2.2e+20, "distance_to_the_next_conduction_band_of_its_spin_eV": 0.0, "hole_mass_mₑ": 4.7, "hole_masses_by_direction_mₑ": {"in the ab plane": 3.1, "along c": "over 50"}, "hole_density_of_states_mass_mₑ": 7.5, "effective_density_of_valence_states_at_300_K_per_cm3": 5.1e+20, "distance_to_the_next_valence_band_of_its_spin_eV": 0.0}, "ground_state": {"method": "r²SCAN+U+rVV10", "program": "dft", "energy_above_hull_meV_per_atom": 0, "magnetic_order": "antiferromagnetic"}, "notes_on_the_results": {"notes": ["Two bands of one spin meet at the conduction bottom.", "Holes: 3.13 mₑ in the ab plane and 1100 along c, with a harmonic mean of 4.69. Their density-of-states mass, with all bands and valleys, is 7.47 mₑ. Two bands of one spin meet at the edge.", "HSE06 puts a band edge in another valley, so the masses may differ from these.", "The magnetic cell is twice as large as the crystal's primitive cell. That folds the bands, so the next band can be the same one, brought from another wavevector.", "The remaining notes are on the crystal's structure and ground state.", "The gap in r²SCAN+U+rVV10 may be too narrow, but a U on Mo or W can also open a gap in a crystal that is really a metal.", "A U works against bonds between atoms of Mo or W, and favours moments in their place: in our tests with r²SCAN, it removed the pairs of MoO₂'s measured structure, and took the real La₂Mo₂O₇ from 9 to 67 meV per atom above the hull. Here such atoms have moments and lie near enough to bond, so those moments, the structure and any gap may be false, and the crystal may seem more stable than it is."], "on_the_method": {"known_error": "We have no test on magnets or on bands as narrow as its electrons' and holes', whose masses depend strongly on the functional and the U, and whose real carriers often hop as small polarons."}}, "run_times": {"this_property": ["r²SCAN+U+rVV10 single point with band energies, 8 runs (56 atoms, 36 k-points, spin-polarised): from 47 s (bands at 1 k-point) to 16 min (bands at 160 k-points) on 16 vCPUs, summing to 54 min.", "BoltzTraP2, band interpolation and Boltzmann transport (56 atoms, 48 bands, 131 irreducible k-points): 7 s on 4 vCPUs (AMD EPYC).", "Together these used 14 vCPU-hours."]}}